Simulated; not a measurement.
{"formula": "SrInAl", "space_group": "Ima2", "property": "plasma frequency and Fermi velocity", "method": {"name": "r²SCAN", "program": "The DFT code and BoltzTraP2 26.3.1", "known_error": "In our tests on 28 metals, its plasma frequencies missed the measured ones by 13% in the median and were mostly too high, most of all in the magnets Fe and FeSn, at 1.7 and 2.6 times the measured."}, "notes": ["BoltzTraP2 interpolated the bands from 591 irreducible k-points. The sums over the Fermi surface are at 300 K, without spin–orbit coupling. The plasma frequency is Drude's, unscreened. All electrons are taken to have one mean free path λ, which isn't calculated. Correlations that make electrons heavier are left out."], "caution": "The crystal's structure or ground state is in some doubt; see the notes after the results.", "values": {"plasma_frequency_eV": 2.58, "rms_fermi_velocity_1e5_m_per_s": 5.75, "resistivity_times_mean_free_path_1e-16_ohm_m2": 46.1, "lowest_plasma_frequency_eV": 2.14, "highest_plasma_frequency_eV": 3.1, "resistivity_times_mean_free_path_along_best_axis_1e-16_ohm_m2": 33.1, "resistivity_times_mean_free_path_along_worst_axis_1e-16_ohm_m2": 64.1}, "structure": {"cell": {"a": 4.959, "b": 8.227, "c": 8.067}, "sites": [["Sr", "4b", 0.25, 0.2036, 0], ["In", "4b", 0.25, 0.5982, 0.1881], ["Al", "4b", 0.25, 0.5801, 0.8186]], "relaxed_in": "r²SCAN", "starting_structure": "a calculated one from the Alexandria database"}, "ground_state": {"method": "r²SCAN", "program": "dft", "energy_above_hull_meV_per_atom": 21, "magnetic_order": "none"}, "notes_on_the_results": {"notes": ["The plasma frequency is 3.10 eV along a, 2.39 along b and 2.14 along c, with a root mean square of 2.58. On their own k-mesh, these sums have 0.21 states per eV and atom at the Fermi level.", "The resistivity times λ is 33.1 × 10⁻¹⁶ Ω m² along a, 51.7 along b and 64.1 along c, with a harmonic mean of 46.1.", "The remaining notes are on the crystal's structure and ground state.", "Another structure of this formula, one from the Materials Project in space group C2/m, lies 6 meV per atom below the crystal."]}, "run_times": {"this_property": ["r²SCAN single point with band energies (6 atoms, 288 k-points, bands at 89 k-points): 19 s on 4 vCPUs (Intel Xeon).", "r²SCAN single point with band energies, 4 runs (6 atoms, 288 k-points): from 6 s (bands at 206 k-points) to 21 s (bands at 320 k-points) on 16 vCPUs, summing to 52 s.", "BoltzTraP2, band interpolation and Boltzmann transport, 3 runs (6 atoms, 4 bands): from 3 s (206 irreducible k-points) to 6 s (591 irreducible k-points) on 4 vCPUs (AMD EPYC), summing to 13 s.", "Together these used 16 vCPU-minutes."]}}